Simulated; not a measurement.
{"formula": "Zr2Ni9Ga", "space_group": "P4/mmm", "property": "optical response and colour of a metal", "method": {"name": "r²SCAN", "program": "dft", "known_error": "In our tests on 21 metals, its reflectance near 633 nm missed the measured one by 4 percentage points in the median, but by 19 to 28 in copper, TiN and AuAl₂, and in an earlier test by 38 in VN."}, "notes": ["The spectrum is that of independent particles, without local fields or spin–orbit coupling. The free electrons' damping isn't calculated, but taken as 0.1 eV. The transitions between bands are smeared by 0.1 eV, and their lifetimes, which would smooth peaks and dips, are left out.", "A reflectance is a flat surface's at normal incidence, and the colour is that of its mirror reflection in daylight. They and ε are means over polarisations. The film is free-standing and has that mean ε, and the sunlight is AM1.5G. The sphere is far smaller than the wavelength, and a value for a range is a mean over photon energy.", "These are the figures of the magnetic order that is given, and can change much with that order. The plasma energy and colour can be far off if the moments are false.", "The lowest plasmon is taken as the first energy at which ε₁ rises through zero with an ε₂ under 2, or under 5 if that zero is sharp. The strongest peak of energy loss can lie far higher. Over 8 eV ε₁ often grazes zero, so the plasmon can be many eV wide, and another zero could have counted. Its energy hasn't been tested against measurement."], "caution": "The crystal's structure or ground state is in some doubt; see the notes after the results.", "structure": {"cell": {"a": 3.681, "c": 10.821}, "sites": [["Zr", "2g", 0, 0, 0.3255], ["Ni", "1c", 0.5, 0.5, 0], ["Ni", "2e", 0, 0.5, 0.5], ["Ni", "2h", 0.5, 0.5, 0.3267], ["Ni", "4i", 0, 0.5, 0.1537], ["Ga", "1a", 0, 0, 0]], "relaxed_in": "r²SCAN", "starting_structure": "a calculated one from the Alexandria database"}, "values": {"unscreened_plasma_energy_of_free_electrons_eV": 2.28, "least_unscreened_plasma_energy_over_polarisations_eV": 2.06, "polarisation_of_plasmon_and_onset": "across c", "lowest_plasmon_eV": 15.38, "interband_onset_eV": null, "reflectance_percent": {"450 nm": 59, "550 nm": 60, "633 nm": 66, "650 nm": 66}, "permittivity_at_633_nm": {"ε1": -6.7, "ε2": 36}, "interband_ε2": {"0.5 eV": 28, "0.75 eV": 26, "1 eV": 38, "1.25 eV": 46, "1.5 eV": 53, "2 eV": 33, "3 eV": 20, "5 eV": 7.2}, "plasmonic_quality_−ε1/ε2_at_633_nm": 0.19, "colour_CIELAB": {"L*": 82, "a*": 2, "b*": 2, "C*": 3}, "sunlight_absorbed_by_an_opaque_piece_percent": 38, "daylight_through_a_10_nm_film_percent": 15, "width_of_hyperbolic_range_eV": 0.0, "absorption_of_a_small_sphere_in_water_um2_per_um3": {"400 to 700 nm": 11, "700 to 1350 nm": 2.2}, "mean_interband_ε2_from_800_to_2500_nm": 38}, "ground_state": {"method": "r²SCAN", "program": "dft", "energy_above_hull_meV_per_atom": 15, "magnetic_order": "ferromagnetic", "kind_of_order_is_decided_in_this_method": false}, "notes_on_the_results": {"notes": ["The free electrons' plasma energy is 2.28 eV (2.4 across c and 2.1 along c). The plasmon is given for light polarised across c, where the crystal conducts best. That polarisation's ε₁ first rises through zero at 0.31 eV, but with an ε₂ of 42 that is too damped to count as a plasmon. The lowest zero that is sharp, or has little loss, is the plasmon at 15.38 eV.", "Up to 8 eV, the mean ε₂ of the transitions between bands has a local peak of 53 at 1.5 eV. For light polarised across c, the ε₂ of the transitions between bands is already over 1 at 0.3 eV, the lowest energy that is looked at, so no onset is given. A clear window, in which it stays under 1 just above the plasmon, is looked for only where the plasmon lies under 5 eV.", "At 633 nm, depending on the polarisation, it reflects 64% across c and 68% along c, a contrast of 4 points.", "The absorption of a small sphere of it in water has no strong, clear peak between 0.5 and 5 eV, but rises to 74 μm² per μm³ by 5 eV. The sphere's plasmon needs ε₁ near −3.5 and a small ε₂.", "From 2.15 eV to 2.31 eV, ε₁ is negative for one polarisation and positive for another. But to count as hyperbolic it has to be larger in size than ε₂ in both, and no such range is 0.05 eV wide. Within that stretch it comes nearest at 2.20 eV, where ε is 1.1 + 27i across c and −10 + 26i along c.", "The remaining notes are on the crystal's structure and ground state.", "The magnetic order is undecided, since the lowest states are too close to rank with confidence. DFT often gives a metal weak moments that the real one lacks, so this one's may not be real."]}, "run_times": {"this_property": ["r²SCAN single point with independent-particle optics (12 atoms, 784 k-points, 196-point k-mesh for the optics, 205 bands, k·p interpolation between the k-points, spin-polarised): 1.8 min on 16 vCPUs (AMD EPYC)."]}}